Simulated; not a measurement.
{"formula": "AcBeGeH", "space_group": "P3m1", "property": "spin–orbit splittings at the band edges", "method": {"name": "r²SCAN with spin–orbit coupling", "program": "dft", "known_error": "In our tests on 11 semiconductors with no atom heavier than tellurium, r²SCAN's split-off energies were typically 5% under the measured ones (in Carrier and Wei, arXiv:cond-mat/0403409), while its gaps are usually too narrow, and its spin splittings have had only one test against measurement (Sakano et al., arXiv:1205.3005)."}, "notes": ["The bands, and so the gap, were made self-consistent with spin–orbit coupling, with no atom moved.", "Coordinates of k are in the reciprocal axes of the conventional cell.", "The remaining notes are on the crystal's structure and ground state.", "With spin–orbit coupling a gap in r²SCAN is usually too narrow, so it needn't be nearer the real one than the gap without."], "values": {"r²SCAN_gap_without_the_coupling_eV": 0.84, "r²SCAN_gap_with_the_coupling_eV": 0.74, "valence_top_at": "near k = (0, 0, 0.49)", "conduction_bottom_at": "near k = (0.46, 0.09, 0)", "valence_spin_splitting_meV": 2, "valence_spin_splitting_coefficient_α_eV_Å": 0.12, "conduction_spin_splitting_meV": 120}, "structure": {"cell": {"a": 4.192, "c": 4.604}, "sites": [["Ac", "1a", 0, 0, 0], ["Be", "1b", "1/3", "2/3", 0.4524], ["Ge", "1c", "2/3", "1/3", 0.524], ["H", "1b", "1/3", "2/3", 0.1268]], "relaxed_in": "r²SCAN", "starting_structure": "a calculated one from the Alexandria database"}, "ground_state": {"method": "r²SCAN", "program": "dft", "energy_above_hull_meV_per_atom": 0, "magnetic_order": "none"}, "notes_on_the_results": {"notes": ["Without the coupling, neither edge is a threefold level that lies clear of the other bands, so no split-off energy is given.", "Spins at the valence edge: the band's two branches lie 1.8 meV apart. The edge lies 0.007 Å⁻¹ from A, where time reversal makes them meet, and under 1 meV higher than the band there. Near A they part by 2αk, with a linear coefficient α of 0.12 eV Å along [0 0 1] and next to nothing across it. The two branches carry next to no spin.", "Spins at the conduction edge: the band's two branches lie 124 meV apart. The edge lies 0.133 Å⁻¹ from M, where time reversal makes them meet, and 76 meV lower than the band there. The mean of the two branches is lower at the edge too, and without the coupling the edge already lies 0.12 Å⁻¹ from M. So it has been moved by something besides the splitting, and no linear coefficient describes it. Close to M the band's branches part by 2αk, with α of 0.64 eV Å along [0 1 0], 0.21 roughly along [2 1 −3], and next to nothing at right angles to both, which doesn't count as the edge's.", "The remaining notes are on the crystal's structure and ground state.", "At its size, the gap in r²SCAN is typically 20 to 40% too narrow, by our tests, and can be under half the real one."]}, "run_times": {"this_property": ["r²SCAN+SOC single point with band energies (4 atoms, 288 k-points, with a search for the band edges over many further k-points): 23 s on 16 vCPUs (Intel Xeon)."]}}